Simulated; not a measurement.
{"material": "amorphous Ta₀.₇Hf₀.₃O₂.₃₅ on GaN", "family": "amorphous insulators on GaN and silicon carbide", "design": {"channel": "GaN", "host": "Ta", "guest": "Hf", "share": 0.3, "nitrogen": 0}, "what": "one cell of amorphous Ta₀.₇Hf₀.₃O₂.₃₅", "formula": "Hf9Ta20O68", "method": "Quenched from the melt with the learned potential PET-MAD, which also gave the vibrations, and relaxed with its cell in r²SCAN (our DFT code). The gap with vibrations is from one snapshot, so its difference from the gap at rest is noisy. A gap is at Γ. It passes over one filled level for every 20 anions, and up to as many empty ones that are spread over fewer than ten atoms. The optical permittivity is from r²SCAN in VASP.", "check_against_measurements": {"summary": "Barriers for holes were compared with 18 photoemission values from three groups, mostly of simple oxides on GaN. A change of insulator within one group's values was 0.63 eV off, against 1.03 eV for predicting no change, but among the metal oxides alone it was hardly better than predicting no change. Barriers for electrons failed the same check (1.6 eV off, no better than no change), and oxynitrides, the interface's own dipole and the other properties are unchecked.", "properties": {"barrier for holes": {"bar": "missed, with an error in a change of 0.63 eV, where 0.5 was allowed and predicting no change gives 1.03", "least_change_taken_as_resolved": "0.65 eV"}}, "failed": {"barrier for electrons": "an error in a change of 1.63 eV, against a bar of 0.50 and 1.60 for predicting no change"}}, "known_limit": "Against 12 measured cases on GaN and SiC, ten of this method's conduction edges were within about 0.8 eV, as often high as low. MgO's was about 3 eV too low, and that of an oxide of Al and Ti 1.5 eV too high. So a change in the barrier for electrons between insulators was no better than predicting none.", "caveats": ["By our own rule, a cell is partly crystallised if its cations' strongest Bragg peak is over half a perfect crystal's. Glassy ones have 0.15 to 0.4 of it, and some lie between.", "The hybrid's gaps of these glasses can miss those of real films by about 2 eV either way. Silica's is 9.9 eV against a measured 8.9 (Afanas'ev and Stesmans, 2000), and MgO's barriers on GaN are 2.3 eV for holes and 0.1 for electrons, against a measured 1.2 and 2.8 (Supardan and colleagues, 2019)."], "quench_ps": 13.8, "partly_crystallised": false, "density_g_cm3": 6.95, "optical_permittivity_zz": 3.676, "gap_ev": {"r2scan": 3.994, "hse06": 5.052, "dielectric_dependent_pbe0": 6.025, "dielectric_dependent_pbe0_with_vibrations": 5.959}, "cations": {"Hf": {"anions_around": 5.556, "median_bond_angstrom": 2.058}, "Ta": {"anions_around": 5.45, "median_bond_angstrom": 1.94}}, "largest_force_left_ev_angstrom": 0.052, "structure_from_learned_potential": {"lattice_angstrom": [[11.463, 0.0, 0.0], [0.0, 11.463, 0.0], [0.0, 0.0, 11.463]], "sites_fractional": [["O", 0.7196, 0.6805, 0.6453], ["O", 0.1119, 0.2219, 0.1535], ["O", 0.4503, 0.2325, 0.7755], ["O", 0.4839, 0.9172, 0.8945], ["Hf", 0.158, 0.5675, 0.3171], ["O", 0.7551, 0.0039, 0.9866], ["O", 0.2505, 0.5001, 0.1813], ["Hf", 0.9878, 0.325, 0.2511], ["Ta", 0.8935, 0.2662, 0.7395], ["O", 0.7994, 0.35, 0.2931], ["O", 0.4522, 0.4715, 0.377], ["Hf", 0.2731, 0.4595, 0.0185], ["O", 0.9588, 0.3323, 0.437], ["O", 0.6341, 0.4437, 0.0489], ["O", 0.6809, 0.0897, 0.3538], ["Hf", 0.9794, 0.6111, 0.9588], ["O", 0.5797, 0.2809, 0.2523], ["O", 0.6031, 0.5985, 0.8749], ["Ta", 0.7482, 0.1945, 0.2487], ["O", 0.5091, 0.5925, 0.1901], ["O", 0.4481, 0.0176, 0.4312], ["O", 0.2344, 0.8954, 0.4513], ["Ta", 0.5691, 0.956, 0.3439], ["O", 0.2315, 0.3417, 0.6561], ["Ta", 0.2473, 0.0228, 0.0078], ["Ta", 0.387, 0.3496, 0.6842], ["O", 0.1767, 0.0237, 0.6444], ["O", 0.1799, 0.0074, 0.2523], ["Hf", 0.77, 0.3534, 0.9913], ["O", 0.0967, 0.0657, 0.9929], ["O", 0.9384, 0.9211, 0.7346], ["O", 0.187, 0.3113, 0.9645], ["O", 0.9256, 0.3004, 0.0708], ["Hf", 0.0051, 0.0386, 0.6213], ["Ta", 0.6005, 0.602, 0.0547], ["Ta", 0.847, 0.7659, 0.7141], ["O", 0.7462, 0.847, 0.8113], ["O", 0.2748, 0.8553, 0.0158], ["Ta", 0.0855, 0.896, 0.3412], ["O", 0.9014, 0.1548, 0.2525], ["O", 0.3821, 0.2323, 0.2849], ["Ta", 0.0443, 0.2335, 0.9732], ["Ta", 0.8371, 0.7959, 0.1854], ["Ta", 0.4653, 0.6529, 0.3368], ["Ta", 0.4787, 0.0691, 0.7997], ["O", 0.7313, 0.6718, 0.1071], ["O", 0.9426, 0.7392, 0.0669], ["O", 0.4797, 0.4918, 0.6555], ["O", 0.7557, 0.2899, 0.8341], ["O", 0.6468, 0.3395, 0.4671], ["O", 0.4165, 0.336, 0.0596], ["O", 0.5832, 0.6538, 0.4506], ["O", 0.7044, 0.8967, 0.1867], ["O", 0.4897, 0.814, 0.298], ["O", 0.8415, 0.1175, 0.67], ["Ta", 0.2257, 0.1695, 0.2664], ["Hf", 0.1257, 0.3213, 0.5115], ["O", 0.8771, 0.7927, 0.5508], ["O", 0.5168, 0.1152, 0.9817], ["Ta", 0.2978, 0.0166, 0.5318], ["O", 0.4055, 0.6108, 0.9803], ["O", 0.9971, 0.3415, 0.846], ["O", 0.5367, 0.7823, 0.0456], ["O", 0.8378, 0.3775, 0.6278], ["O", 0.2291, 0.1471, 0.4482], ["O", 0.5291, 0.0364, 0.1886], ["O", 0.1503, 0.3035, 0.3358], ["O", 0.0295, 0.2196, 0.629], ["O", 0.9459, 0.6687, 0.7986], ["O", 0.1423, 0.5597, 0.9652], ["O", 0.9554, 0.9031, 0.2382], ["O", 0.0961, 0.7356, 0.3265], ["O", 0.0166, 0.4913, 0.2404], ["O", 0.8033, 0.5535, 0.4602], ["O", 0.0092, 0.9763, 0.4624], ["O", 0.3649, 0.4483, 0.837], ["Ta", 0.7398, 0.7188, 0.4803], ["Ta", 0.4967, 0.3252, 0.3946], ["O", 0.3946, 0.7233, 0.7861], ["O", 0.322, 0.1239, 0.1151], ["O", 0.6928, 0.2111, 0.092], ["Ta", 0.4039, 0.7798, 0.9466], ["O", 0.4123, 0.0117, 0.6619], ["Ta", 0.4648, 0.5741, 0.7973], ["Ta", 0.8037, 0.3979, 0.4679], ["O", 0.8185, 0.7219, 0.3248], ["Hf", 0.8013, 0.0158, 0.8215], ["O", 0.6663, 0.8679, 0.4467], ["O", 0.3108, 0.6551, 0.3703], ["O", 0.3064, 0.0627, 0.8705], ["O", 0.6349, 0.0586, 0.7723], ["Hf", 0.6053, 0.9591, 0.0453], ["O", 0.8549, 0.4999, 0.9725], ["O", 0.9386, 0.1384, 0.8667], ["O", 0.4237, 0.2769, 0.5372], ["Ta", 0.4864, 0.2099, 0.1217], ["O", 0.1472, 0.4854, 0.4698]]}, "structure_after_r2scan": {"lattice_angstrom": [[11.438, -0.103, -0.044], [-0.103, 11.468, -0.118], [-0.044, -0.118, 11.501]], "sites_fractional": [["O", 0.7271, 0.6813, 0.6381], ["O", 0.1098, 0.2167, 0.1551], ["O", 0.4489, 0.2281, 0.7768], ["O", 0.4829, 0.9131, 0.8947], ["Hf", 0.1599, 0.5676, 0.3203], ["O", 0.7521, 0.9953, 0.9858], ["O", 0.2517, 0.5006, 0.1835], ["Hf", 0.9883, 0.3212, 0.2527], ["Ta", 0.89, 0.2663, 0.7394], ["O", 0.7997, 0.3483, 0.2937], ["O", 0.451, 0.4711, 0.3787], ["Hf", 0.2738, 0.4618, 0.0209], ["O", 0.9586, 0.331, 0.4371], ["O", 0.6359, 0.4492, 0.0421], ["O", 0.6822, 0.0958, 0.3624], ["Hf", 0.9839, 0.6149, 0.9573], ["O", 0.58, 0.2829, 0.2546], ["O", 0.5979, 0.6051, 0.8717], ["Ta", 0.7438, 0.1934, 0.248], ["O", 0.5102, 0.5911, 0.1896], ["O", 0.4521, 0.0155, 0.4349], ["O", 0.2348, 0.8937, 0.4507], ["Ta", 0.5737, 0.9575, 0.347], ["O", 0.2317, 0.3382, 0.6553], ["Ta", 0.2399, 0.0203, 0.0096], ["Ta", 0.3869, 0.3443, 0.6852], ["O", 0.1761, 0.0277, 0.6417], ["O", 0.1808, 0.0023, 0.2467], ["Hf", 0.7713, 0.3563, 0.9913], ["O", 0.091, 0.0652, 0.9862], ["O", 0.9421, 0.9237, 0.7339], ["O", 0.1858, 0.3126, 0.9701], ["O", 0.9258, 0.3018, 0.0729], ["Hf", 0.0044, 0.0405, 0.6185], ["Ta", 0.5945, 0.6046, 0.0504], ["Ta", 0.8558, 0.7659, 0.7106], ["O", 0.7498, 0.8426, 0.8048], ["O", 0.2675, 0.8534, 0.0141], ["Ta", 0.087, 0.8948, 0.3395], ["O", 0.8964, 0.153, 0.2486], ["O", 0.3819, 0.233, 0.2848], ["Ta", 0.042, 0.2331, 0.9755], ["Ta", 0.8354, 0.7992, 0.1807], ["Ta", 0.4678, 0.6521, 0.3367], ["Ta", 0.476, 0.0665, 0.8037], ["O", 0.7275, 0.6817, 0.0941], ["O", 0.9444, 0.7434, 0.0646], ["O", 0.4745, 0.4895, 0.6558], ["O", 0.7535, 0.2999, 0.8314], ["O", 0.6477, 0.347, 0.4689], ["O", 0.4178, 0.3365, 0.0623], ["O", 0.5891, 0.6533, 0.4469], ["O", 0.7043, 0.9015, 0.1903], ["O", 0.4936, 0.8131, 0.3001], ["O", 0.839, 0.115, 0.6724], ["Ta", 0.2258, 0.1665, 0.2675], ["Hf", 0.124, 0.3244, 0.5116], ["O", 0.8871, 0.7921, 0.5468], ["O", 0.5136, 0.1116, 0.9849], ["Ta", 0.2991, 0.0162, 0.532], ["O", 0.4061, 0.6097, 0.9808], ["O", 0.9991, 0.3381, 0.8464], ["O", 0.5284, 0.785, 0.0503], ["O", 0.8408, 0.378, 0.6272], ["O", 0.2323, 0.1414, 0.4437], ["O", 0.5333, 0.0405, 0.1936], ["O", 0.1511, 0.2999, 0.3391], ["O", 0.026, 0.2199, 0.6271], ["O", 0.9515, 0.6694, 0.7971], ["O", 0.1466, 0.5633, 0.9673], ["O", 0.9564, 0.9044, 0.238], ["O", 0.0969, 0.7343, 0.3235], ["O", 0.0196, 0.4868, 0.2436], ["O", 0.8144, 0.5564, 0.458], ["O", 0.0116, 0.9786, 0.4592], ["O", 0.3644, 0.4434, 0.8377], ["Ta", 0.7466, 0.7209, 0.4752], ["Ta", 0.4974, 0.3265, 0.3964], ["O", 0.3821, 0.7196, 0.7886], ["O", 0.3209, 0.1218, 0.1161], ["O", 0.69, 0.2155, 0.0902], ["Ta", 0.3975, 0.7807, 0.9468], ["O", 0.4107, 0.0063, 0.6649], ["Ta", 0.4578, 0.5745, 0.7969], ["Ta", 0.8068, 0.4011, 0.4682], ["O", 0.8165, 0.7208, 0.3157], ["Hf", 0.7989, 0.012, 0.8217], ["O", 0.6733, 0.8698, 0.4464], ["O", 0.3141, 0.6552, 0.3747], ["O", 0.305, 0.0573, 0.8753], ["O", 0.6329, 0.0582, 0.7776], ["Hf", 0.6021, 0.9586, 0.0491], ["O", 0.8626, 0.5005, 0.9761], ["O", 0.9271, 0.1417, 0.8715], ["O", 0.4251, 0.2736, 0.537], ["Ta", 0.4849, 0.2109, 0.123], ["O", 0.1469, 0.4869, 0.4725]]}, "run_times": ["r²SCAN and HSE06 on the channel's crystal in our DFT code (4 atoms): 11 s on 16 vCPUs (Intel Xeon).", "melt, quench and vibrations of the glass with PET-MAD, 6 runs (97 atoms): 1,628 to 2,008 s each on 4 vCPUs (AMD EPYC).", "r²SCAN relaxation of the glass in our DFT code, 6 runs (97 atoms): 129 to 604 s each on 16 vCPUs (AMD EPYC, Intel Xeon).", "levels of the glass in our DFT code, once with HSE06 and twice with dielectric-dependent PBE0, 6 runs (97 atoms): 219 to 440 s each on 16 vCPUs (AMD EPYC, Intel Xeon).", "melt and quench of the insulator on the channel with PET-MAD, 10 runs (281 atoms): 1,398 to 4,377 s each on 16 vCPUs (AMD EPYC).", "r²SCAN relaxation of the stack in our DFT code, 10 runs (371 atoms): 423 to 1,033 s each on 16 vCPUs (AMD EPYC, Intel Xeon)."]}